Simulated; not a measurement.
{"formula": "La2Pd3AlGe4", "space_group": "P-4m2", "property": "relaxed structure and formation energy", "method": {"name": "r²SCAN", "program": "dft", "known_error": "On alloys and other crystals with few anions or none in our tests, it missed measured formation enthalpies by 0.05 eV per atom and volumes by 1.5% on average. Its competing phases and elements may have used any of our builds. Put on one zero, their energies agreed within 0.13 meV per atom in nine of ten, but about one magnetic run in fifty ended in another state."}, "notes": ["A learned potential took the relaxation's first steps, and DFT finished it. No distortion of lower symmetry was looked for, except any that an order of spins or orbitals brings, so the crystal may be unstable against one.", "The hull is built from a list of measured and predicted phases of these elements, in the same method. Most of those were relaxed by a learned potential and then loosely by DFT, which in a few left the potential's cell as it was.", "In our tests the cohesive energies of 22 transition metals missed by 0.4 eV per atom on average, and a compound carries its elements' errors in proportion.", "The states at the Fermi level are averaged over about 0.1 eV.", "A label such as Pd1 counts that element's sites, in the structure's order.", "The formation energy is relative to double hcp La, fcc Pd (ferromagnetic in r²SCAN, unlike the real metal; the moments lower that metal by about 10 meV per Pd atom), fcc Al and diamond Ge.", "Our list of phases has no other structure of this formula, so none was compared."], "structure": {"cell": {"a": 4.287, "c": 10.673}, "sites": [["La", "2g", 0, 0.5, 0.2578], ["Pd", "1a", 0, 0, 0], ["Pd", "2g", 0, 0.5, 0.6261], ["Al", "1b", 0.5, 0.5, 0], ["Ge", "1c", 0.5, 0.5, 0.5], ["Ge", "1d", 0, 0, 0.5], ["Ge", "2g", 0, 0.5, 0.8598]], "relaxed_in": "r²SCAN", "before_relaxation": {"source": "a calculated one from the Alexandria database", "space_group": "P-4m2", "cell": {"a": 4.291, "c": 10.8}, "sites": [["La", "2g", 0, 0.5, 0.256], ["Pd", "1a", 0, 0, 0], ["Pd", "2g", 0, 0.5, 0.6289], ["Al", "1b", 0.5, 0.5, 0], ["Ge", "1c", 0.5, 0.5, 0.5], ["Ge", "1d", 0, 0, 0.5], ["Ge", "2g", 0, 0.5, 0.8599]]}}, "values": {"formation_energy_eV_per_atom": -0.843, "energy_above_hull_meV_per_atom": 50, "cohesive_energy_eV_per_atom": 4.77, "band_gap_eV": 0.0, "states_at_fermi_level_per_eV_per_atom": 0.36, "unenhanced_sommerfeld_coefficient_mJ_per_K2_per_mol_of_atoms": 0.84, "density_g_per_cm3": 7.74, "volume_Å3_per_atom": 19.61, "magnetic_order": "none", "dimensions_of_bonding": 3, "is_polar": false, "nearest_neighbours_Å": {"Pd–Ge": 2.49, "Al–Ge": 2.61, "La–Pd": 3.27}, "neighbours": {"La": "6 Pd (4 at 3.27 and 2 at 3.49 Å), 8 Ge (4 at 3.28 and 4 at 3.36 Å) and 2 Al at 3.49 Å", "Pd1": "4 Ge at 2.61 Å, 4 Al at 3.03 Å and 4 La at 3.49 Å", "Pd2": "5 Ge (1 at 2.49 and 4 at 2.53 Å) and 4 La at 3.27 Å", "Al": "4 Ge at 2.61 Å, 4 Pd at 3.03 Å and 4 La at 3.49 Å", "Ge1 and Ge2": "4 Pd at 2.53 Å, 4 Ge at 3.03 Å and 4 La at 3.36 Å", "Ge3": "3 Pd (1 at 2.49 and 2 at 2.61 Å), 2 Al at 2.61 Å and 4 La at 3.28 Å"}, "lowest_mixture_of_other_formulas": [{"formula": "LaPdGe2", "space_group": "Cmcm", "share_of_atoms": 0.8, "formation_energy_eV_per_atom": -0.885, "structure_is_by_analogy": true}, {"formula": "PdAl", "space_group": "P2_13", "share_of_atoms": 0.2, "formation_energy_eV_per_atom": -0.926, "structure_is_from": "the Materials Project"}], "energy_above_that_mixture_meV_per_atom": 50}, "notes_on_the_results": {"notes": ["No lower state came from starting with parallel or opposed spins."]}, "run_times": {"relaxation_and_ground_state": ["The learned potential PET-MAD, first guess at the structure, which DFT may not use (10 atoms): 14 s on 4 vCPUs (AMD EPYC).", "r²SCAN single point, 8 runs (10 atoms): from 11 s (192 k-points, light settings) to 31 s (432 k-points) on 4 vCPUs (AMD EPYC), summing to 2.8 min.", "r²SCAN single point, 4 runs (20 atoms, spin-polarised, light settings): from 20 s (98 k-points) to 30 s (96 k-points) on 16 vCPUs (AMD EPYC), summing to 96 s.", "r²SCAN relaxation (10 atoms, 196 k-points, 5 steps): 35 s on 4 vCPUs (AMD EPYC).", "r²SCAN single point with band energies (10 atoms, 256 k-points, bands at 130 k-points): 13 s on 16 vCPUs (AMD EPYC).", "Together these used 43 vCPU-minutes."]}}